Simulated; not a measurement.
{"formula": "Sc2HfGa6", "space_group": "P6/mmm", "property": "electric field gradients and quadrupole couplings", "method": {"name": "r²SCAN", "program": "dft", "known_error": "In our tests on 74 crystals, 83 quadrupole couplings of various elements lay typically 10% from the measured ones, and within 25% four times in five, though small ones can be far off."}, "notes": ["The gradients are for atoms at rest. Vzz is the tensor's principal value of largest size. A coupling is the size of eQVzz/h, for the isotope's tabulated quadrupole moment Q (Stone, IAEA, INDC(NDS)-0833, 2021).", "Spin–orbit coupling is left out, which can move the gradients at and beside Hf. In our tests it moved some heavy elements' by next to nothing, and Bi's in Bi₂Se₃ by over half."], "caution": "Some of these results are doubtful; see the notes after them.", "structure": {"cell": {"a": 7.397, "c": 3.275}, "sites": [["Sc", "2c", "1/3", "2/3", 0], ["Hf", "1a", 0, 0, 0], ["Ga", "6k", 0.3335, 0, 0.5]], "relaxed_in": "r²SCAN", "starting_structure": "a calculated one from the Alexandria database"}, "values": {"sites": {"Sc": {"Vzz_1e21_V_per_m2": -2.28, "asymmetry": 0.0, "isotope": "45Sc", "quadrupole_coupling_size_MHz": 12.1, "highest_NQR_line_MHz": 2.6}, "Hf": {"Vzz_1e21_V_per_m2": -14.9, "asymmetry": 0.0, "isotope": "177Hf", "quadrupole_coupling_size_MHz": 1218, "highest_NQR_line_MHz": 261}, "Ga": {"Vzz_1e21_V_per_m2": 3.27, "asymmetry": 0.1, "Vzz_axis": "along c", "isotope": "69Ga", "quadrupole_coupling_size_MHz": 13.5, "highest_NQR_line_MHz": 6.78}}}, "ground_state": {"method": "r²SCAN", "program": "dft", "energy_above_hull_meV_per_atom": 47, "magnetic_order": "none"}, "notes_on_the_results": {"notes": ["By Löwdin's projections, Ga's p orbital along the axis of Vzz holds 0.79 electrons, and the two across it 0.80 each on average. These counts move charge from anions to cations, so they compare only between sites with like neighbours, and to about 0.03 electron. In our tests an imbalance of under 0.2 electron followed the gradient poorly.", "At Sc and Hf, a coarser mesh of k-points may change the gradient by up to a quarter, or by 0.04 × 10²¹ V/m² where it is small."]}, "run_times": {"this_property": ["r²SCAN single point with electric field gradients (9 atoms, 3,025 k-points): 14 s on 16 vCPUs (AMD EPYC).", "r²SCAN single point with electric field gradients (9 atoms, 1,539 k-points): 21 s on 4 vCPUs (AMD EPYC).", "r²SCAN single point (9 atoms, 735 k-points): 22 s on 4 vCPUs (AMD EPYC).", "Together these used 6.6 vCPU-minutes."]}}